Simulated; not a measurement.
{"formula": "LiMgN", "space_group": "Pnma", "property": "Raman spectrum", "method": {"name": "harmonic modes at Γ, from force constants, Born charges and Raman tensors by perturbation theory in r²SCAN, with Placzek's formula for a powder's areas at 532 nm and 300 K, off resonance", "program": "The DFT code, with our own scripts for the modes, their symmetries and their areas", "known_error": "In our tests on 40 insulators, half of 110 measured Raman lines were met within 1.4%, and nine in ten within 7%; the line of largest area was the one that is measured strongest in 8 of 10 crystals (whose spectra we took from memory), and no efficiency was set against a measured one."}, "notes": ["Strongest means of largest area. Widths aren't calculated, and a narrow line may stand taller.", "Only a few kinds of bond are examined in naming a mode's motion, so it may also stretch others.", "The remaining notes are on the crystal's structure and ground state.", "The gap in r²SCAN is typically 20 to 30% too narrow, by our tests."], "caution": "Some of these results are doubtful; see the notes after them.", "values": {"lines_allowed_by_symmetry": 18, "strongest_line_cm-1": 279, "strongest_line_percent_of_area": 29, "strongest_line_efficiency_1e-9_per_cm_per_sr": 82, "total_efficiency_1e-9_per_cm_per_sr": 290, "lines": [{"frequency_cm-1": 177, "symmetry": "B2g", "area_percent_of_strongest": "<1", "kinetic_energy_and_motion": "Mg 60%, Li 37%"}, {"frequency_cm-1": 183, "symmetry": "Ag", "area_percent_of_strongest": 15, "kinetic_energy_and_motion": "Mg 67%, Li 26%"}, {"frequency_cm-1": 279, "symmetry": "Ag", "area_percent_of_strongest": 100, "kinetic_energy_and_motion": "N 43%, Li 36%, Mg 21%; stretches Li–N"}, {"frequency_cm-1": 295, "symmetry": "B3g", "area_percent_of_strongest": 3, "kinetic_energy_and_motion": "Mg 67%, N 32%"}, {"frequency_cm-1": 327, "symmetry": "B1g", "area_percent_of_strongest": 1, "kinetic_energy_and_motion": "Mg 85%"}, {"frequency_cm-1": 367, "symmetry": "B2g", "area_percent_of_strongest": 10, "kinetic_energy_and_motion": "Mg 63%, N 33%; stretches Mg–N"}, {"frequency_cm-1": 402, "symmetry": "Ag", "area_percent_of_strongest": 12, "kinetic_energy_and_motion": "Mg 53%, N 46%"}, {"frequency_cm-1": 441, "symmetry": "B2g", "area_percent_of_strongest": 65, "kinetic_energy_and_motion": "Li 80%, Mg 17%"}, {"frequency_cm-1": 444, "symmetry": "B3g", "area_percent_of_strongest": 18, "kinetic_energy_and_motion": "N 67%, Mg 33%; stretches Mg–N"}, {"frequency_cm-1": 452, "symmetry": "B1g", "area_percent_of_strongest": 1, "kinetic_energy_and_motion": "N 92%; stretches Mg–N"}, {"frequency_cm-1": 467, "symmetry": "Ag", "area_percent_of_strongest": 43, "kinetic_energy_and_motion": "Li 51%, Mg 37%"}, {"frequency_cm-1": 495, "symmetry": "B2g", "area_percent_of_strongest": "<1", "kinetic_energy_and_motion": "N 78%, Mg 21%"}, {"frequency_cm-1": 527, "symmetry": "Ag", "area_percent_of_strongest": 16, "kinetic_energy_and_motion": "Li 82%"}, {"frequency_cm-1": 542, "symmetry": "B2g", "area_percent_of_strongest": 14, "kinetic_energy_and_motion": "Li 76%, Mg 21%; stretches Li–N"}, {"frequency_cm-1": 558, "symmetry": "B3g", "area_percent_of_strongest": 43, "kinetic_energy_and_motion": "Li 98%; stretches Li–N"}, {"frequency_cm-1": 559, "symmetry": "Ag", "area_percent_of_strongest": 3, "kinetic_energy_and_motion": "N 82%; stretches Mg–N"}, {"frequency_cm-1": 566, "symmetry": "B1g", "area_percent_of_strongest": 4, "kinetic_energy_and_motion": "Li 92%; stretches Li–N"}, {"frequency_cm-1": 628, "symmetry": "B2g", "area_percent_of_strongest": "<1", "kinetic_energy_and_motion": "N 79%, Mg 18%; stretches Mg–N"}], "optical_modes_by_where_symmetry_allows_them": {"Raman": "6Ag + 3B1g + 6B2g + 3B3g", "infrared": "5B1u + 2B2u + 5B3u", "neither Raman nor infrared": "3Au"}, "mean_electronic_permittivity": 4.57}, "structure": {"cell": {"a": 7.13, "b": 3.482, "c": 4.983}, "sites": [["Li", "4c", 0.0968, 0.25, 0.0271], ["Mg", "4c", 0.1437, 0.25, 0.5198], ["N", "4c", 0.3796, 0.25, 0.7691]], "relaxed_in": "r²SCAN", "starting_structure": "a calculated one from the Materials Project"}, "ground_state": {"method": "r²SCAN", "program": "dft", "energy_above_hull_meV_per_atom": 0, "magnetic_order": "none"}, "notes_on_the_results": {"notes": ["The line at 441 cm⁻¹ is 65% as strong as the strongest, so the calculation's error could make them change places.", "In the vibration at 279 cm⁻¹, with the largest move of an atom taken as 0.1 Å, the first-order changes of length include 0.00 to +0.03 Å for Mg–N (2.09 to 2.16 Å long, and changing most at 2.15) and −0.11 to +0.18 Å for Li–N (2.12 to 2.39 Å long, and changing most at 2.39).", "With a least direct gap of only 2.96 eV in r²SCAN, the Raman strengths are rough, and in our test a gap of 1.2 eV gave ZnO the wrong strongest line. They grow fast as a gap narrows, so any error in the gap shows in them, and a laser of 2.33 eV that is near the real gap, or above it, gives other strengths, by resonance.", "A separate calculation of its harmonic spectrum, by frozen waves, found no imaginary mode at its own wavevectors."]}, "run_times": {"this_property": ["r²SCAN DFPT Γ-point phonons, permittivity and Born charges with their ground state (12 atoms, 120 k-points, further k-points of its own for the field's response): 19 s on 16 vCPUs (Intel Xeon).", "r²SCAN DFPT Raman tensors and χ⁽²⁾ with their ground state (12 atoms, 140 k-points, further k-points of its own for the field's response): 79 s on 16 vCPUs (Intel Xeon).", "Together these used 26 vCPU-minutes."]}}